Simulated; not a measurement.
{"formula": "NaCrGeSe3", "space_group": "P2_1/m", "property": "refractive index and optical absorption", "method": {"name": "r²SCAN+rVV10 by independent particles, moved to HSE06's gap, without excitons, local fields, phonons or spin–orbit coupling", "program": "dft", "known_error": "We have no test on magnets, and in our tests on 54 other crystals with direct gaps over 1.2 eV, it missed the refractive index measured below the gap by 3% on average."}, "notes": ["In a magnet one shift for all transitions is crude, and those within an ion's own shell, which colour many such crystals, are missing. Local fields would lower the index and the absorption most for light polarised perpendicular to its layers. In our tests on four layered semiconductors, that index less the one within the layers was 0.2 to 0.6 too high, so a large birefringence may be half the real one, and a small one many times too small or of the wrong sign.", "HSE06 can open a false gap in a magnetic chalcogenide, pnictide or intermetallic compound of V, Cr, Fe, Co or Ni that is really a metal, or make a real gap far too wide: in one of our tests three times the measured one.", "The onsets share the error of HSE06's gap. In our tests on 44 magnetic insulators of 3d metals, HSE06 missed the measured gap, mostly an edge of absorption, by 0.7 eV on average, and was usually too wide.", "Coordinates of k are in the reciprocal axes of the conventional cell.", "The remaining notes are on the crystal's structure and ground state.", "Without a U, the gap in r²SCAN+rVV10 of a compound with moments on an open d shell can be several times too narrow.", "r²SCAN+rVV10 can choose the wrong magnetic order, or give one to a crystal that really has none."], "caution": "The crystal's structure or ground state is in some doubt; see the notes after the results.", "values": {"refractive_index_at_long_wavelengths": 3.03, "electronic_permittivity": 9.17, "refractive_index_at_589_nm": 3.6, "refractive_index_at_589_nm_by_polarisation": {"at 32° from a": 3.06, "at 21° from c": 3.73, "along b": 3.97}, "birefringence_at_long_wavelengths": 0.58, "birefringence_at_589_nm": 0.907, "abbe_number": null, "onset_of_direct_absorption_at_1_per_μm_eV": 1.41, "onset_above_band_gap_eV": 0.16, "onset_of_direct_absorption_at_10_per_μm_eV": 1.98, "direct_absorption_at_589_nm_per_μm": 14, "efficiency_of_an_ideal_solar_cell_0.5_μm_thick_by_direct_absorption_percent": 28.0}, "structure": {"cell": {"a": 6.847, "b": 3.754, "c": 10.788, "beta": 101.73}, "sites": [["Na", "2e", 0.0431, 0.25, 0.1613], ["Cr", "2e", 0.5457, 0.25, 0.1506], ["Ge", "2e", 0.3796, 0.25, 0.5568], ["Se", "2e", 0.2804, 0.25, 0.9468], ["Se", "2e", 0.6351, 0.25, 0.7568], ["Se", "2e", 0.8079, 0.25, 0.3603]], "relaxed_in": "r²SCAN+rVV10", "starting_structure": "a calculated one from the Alexandria database"}, "ground_state": {"method": "r²SCAN+rVV10", "program": "dft", "energy_above_hull_meV_per_atom": 17, "magnetic_order": "ferromagnetic", "kind_of_order_is_decided_in_this_method": false}, "notes_on_the_results": {"notes": ["Every transition is moved up by 0.36 eV, which makes the least direct gap 1.40 eV, as in HSE06. The band gap in HSE06 is 1.25 eV, and without phonons nothing is absorbed between the two.", "The transition across r²SCAN+rVV10's least direct gap, at a point near k = (0.18, 0.03, −0.08), is weak: its Kane energy 2|p|²/m is 0.80 eV, as a mean over polarisations. The first transition at that point whose mean Kane energy is 1 eV or more lies 0.62 eV higher.", "Some polarisation reaches 1 per μm at 1.40 eV, and at 1.75 eV all of them do, a spread of 0.34 eV. The first polarisation lies at 6° from c and the last nearly perpendicular to the bc plane, 88° apart.", "Up to 8 eV, the mean ε₂, smoothed by 0.1 eV, has peaks of 9.3 at 2.9 eV, 9.9 at 3.6 eV and 10 at 4.7 eV.", "Light of 589 nm lies above the direct gap, so the index there is the real part of a complex one, which we haven't tested and which can change fast with the wavelength. The mean index doesn't rise from 656 nm to 486, where it is 3.57 and 3.49, so it has no Abbe number.", "Sunlight (AM1.5G) offers 37.4 mA/cm² above the band gap of 1.25 eV, of which a film 500 nm thick on a mirror, with no reflection at its front, absorbs 31.8 by direct transitions. With only the radiative loss of a perfect absorber with that gap, a film's efficiency would be 28.0%.", "The remaining notes are on the crystal's structure and ground state.", "The magnetic order is undecided, since the lowest states are too close to rank with confidence.", "The gap depends on the order: in r²SCAN+rVV10 and on the same k-points, another state, with opposed spins and no net moment, has a gap that is 0.15 eV wider."]}, "run_times": {"this_property": ["HSE06 single point with band energies, 2 runs (12 atoms, 30 k-points, bands at 11 k-points, spin-polarised): 59 s to 1.8 min each on 16 vCPUs (Intel Xeon).", "PBEsol+U single point, 6 runs (12 atoms, 12 k-points, spin-polarised): 11 to 13 s each on 4 vCPUs (Intel Xeon), summing to 73 s.", "PBEsol+U search for the lowest filling of the orbitals (12 atoms, 12 k-points, spin-polarised, light settings): 13 s on 4 vCPUs (Intel Xeon).", "r²SCAN+rVV10 single point with independent-particle optics (12 atoms, 160 k-points, 80-point k-mesh for the optics, 149 bands, k·p interpolation between the k-points, spin-polarised): 30 s on 16 vCPUs (AMD EPYC).", "r²SCAN+rVV10 single point with independent-particle optics (12 atoms, 160 k-points, 1 k-point for the optics, 28 empty bands, spin-polarised): 73 s on 16 vCPUs (Intel Xeon).", "Together these used 78 vCPU-minutes."]}}